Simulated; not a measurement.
{"formula": "Mn", "space_group": "I-43m", "property": "surface energy and work function", "of": {"face": "(2 1 1)", "terminations": ["4 Mn (out of 6 Mn), with 2 Mn at 0.65 Å beneath it as cut", "2 Mn (out of 6 Mn), with Mn at 0.61 Å beneath it as cut"]}, "method": {"name": "r²SCAN on a slab", "program": "dft", "known_error": "In our r²SCAN tests on four faces of Fe and Ni, work functions were 0.25 to 1.0 eV too low, and Fe's mean surface energy matched measurement; other magnets' are untested."}, "notes": ["Those differ slightly, which adds to the error of any difference between the runs, and can by itself fail a check.", "The slab was started in the crystal's magnetic order, and no other was tried at the face.", "The surface stress is rough: in our test on one face of a metal, it went from 0.8 to 1.9 N/m with the mesh and the thickness.", "The moments are sizes, for each element's outermost atoms, however deep those lie. Each is within a sphere whose radius is about 0.4 of its atom's shortest bond, so a change in that bond at the face changes the value by that alone.", "The cut breaks 62.9 Mn–Mn (2.45 to 3.20 Å) bonds per nm², for the two new faces together.", "The slab's two sides differ, so its energy and stress are their means, and any pair of numbers is in the order of the terminations.", "The slab is bare and stoichiometric. A learned potential (PET-OMat) chose its cut and starting positions, from which r²SCAN relaxed it, with its middle held. A reconstruction may have been missed, and no other thickness was tried.", "The remaining notes are on the crystal's structure and ground state.", "A real form can lie above another if it is made at high pressure or temperature. DFT can also misrank two forms, as r²SCAN puts rutile above anatase, and hcp Co above bcc.", "r²SCAN can give a metal moments that are too large, or that the real one lacks, and can choose the wrong order.", "r²SCAN's large moments on Mn made several metals' volumes over 5% too large in our tests."], "caution": "Some of these results are doubtful; see the notes after them.", "structure": {"cell": {"a": 9.396}, "sites": [["Mn", "2a", 0, 0, 0], ["Mn", "8c", 0.1697, 0.1697, 0.1697], ["Mn", "24g", 0.0966, 0.0966, 0.7104], ["Mn", "24g", 0.1417, 0.1417, 0.4574]], "relaxed_in": "r²SCAN", "starting_structure": "a measured one from the Crystallography Open Database", "slab": {"atoms": 87, "thickness_A": 11.5, "surface_cell": {"a": 8.14, "b": 13.29, "gamma": 90.0}}}, "values": {"mean_surface_energy_J_per_m2": 1.67, "work_function_eV": [4.06, 3.85], "mean_tensile_surface_stress_averaged_over_directions_N_per_m": 1.4, "outer_atoms_move_out_from_slab_middle_A": [{"Mn": {"least": -0.05, "greatest": 0.18}}, {"Mn": -0.33}], "moment_within_spheres_of_topmost_atoms_μB": [{"Mn": 4.17}, {"Mn": 3.99}], "their_moment_within_spheres_in_the_crystal_μB": [{"Mn": 3.4}, {"Mn": 3.41}]}, "measured": ["The measured work function is 4.1 ± 0.2 eV, at room temperature, from the photoelectric threshold, on a polycrystalline film (Eastman, Physical Review B, 1970).", "A measured value depends on the face, and on how clean and flat the surface was.", "Measured on Mn (I-43m): work function 4.08 eV (photoelectric).", "Measured on Mn (I-43m): work function 3.83 eV (recommended value).", "Measured on Mn (I-43m): work function 3.95 eV (mean of literature values).", "Measured on Mn (I-43m): work function 3.76 eV (photoelectric)."], "ground_state": {"method": "r²SCAN", "program": "dft", "energy_above_hull_meV_per_atom": 119, "magnetic_order": "ferrimagnetic"}, "notes_on_the_results": {"notes": ["Relaxing moves Mn atoms by up to 1.3 Å, so the values are of a face that has rearranged, and may no longer end as it was cut.", "The cut shares one plane's atoms unevenly between the two sides, and a face that ends in a whole plane can have very different values. The measurements needn't be of this ending.", "Another cut of this face gives 1.58 J/m², as the mean of its two sides.", "Another cut of this face gives 1.62 J/m², as the mean of its two sides.", "The remaining notes are on the crystal's structure and ground state.", "Its volume ends 17% larger than in the measured structure from which it began, which is beyond the usual error.", "Another structure of this formula, in space group Im-3m, lies 119 meV per atom below the crystal."]}, "run_times": {"this_property": ["The learned potential PET-OMat, first guess at the structure, which DFT may not use (29 atoms): 7 s on 4 vCPUs (Intel Xeon).", "The learned potential PET-OMat, screening and relaxations of candidate slabs, 3 runs (at most 96 atoms): from 1.7 min (1 face) to 2.8 min (3 faces) on 16 vCPUs (AMD EPYC), summing to 6.3 min.", "r²SCAN relaxation in a fixed cell (58 atoms, 25 k-points, spin-polarised, cell with vacuum, 6 steps): 7.4 min on 16 vCPUs (AMD EPYC).", "r²SCAN relaxation in a fixed cell, 2 runs (87 atoms, 15 k-points, spin-polarised, cell with vacuum): 28 s (8 steps) and 34 s (10 steps) on one H100 GPU.", "r²SCAN relaxation in a fixed cell (87 atoms, 15 k-points, spin-polarised, cell with vacuum, 14 steps): 18 min on 32 vCPUs (AMD EPYC).", "r²SCAN single point, 4 runs (spin-polarised): from 4.5 min (29 atoms, 490 k-points) to 7.0 min (87 atoms, 36 k-points, cell with vacuum) on 16 vCPUs (AMD EPYC), summing to 22 min.", "r²SCAN single point, 4 runs (spin-polarised): from 6.8 min to 16 min (both of those: 87 atoms, 35 k-points, cell with vacuum) on 32 vCPUs, summing to 37 min.", "r²SCAN relaxation in a fixed cell (87 atoms, 16 k-points, spin-polarised, cell with vacuum, 6 steps): 6.7 h on 16 vCPUs (AMD EPYC).", "Together these used 146 vCPU-hours and 61 s of an H100.", "These runs were for 5 cuts of its faces together."]}}